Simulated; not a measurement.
{"formula": "Na6Co(SO4)4·4H2O", "space_group": "P-1", "property": "effective masses", "method": {"name": "r²SCAN+U without spin–orbit coupling or phonons, as the bare bands' conductivity masses, averaged over each edge's carriers at 300 K", "program": "The DFT code and BoltzTraP2 26.3.1"}, "notes": ["A carrier's mass is the harmonic mean over directions.", "The distance to the next band is the least at one k-point, among the states within 0.1 eV of the edge.", "A density-of-states mass is that of one band with both spins which would hold as many carriers.", "The moments are held in their order, which a real crystal may have lost at 300 K. Another order, even of nearly the same energy, can halve or double a heavy mass.", "Values are capped at 50 mₑ. A heavier mass is only rough, and the interpolation's noise can make it far too light.", "These masses can depend strongly on the U, and with the same U two codes differed by a quarter in one of our tests. Real carriers in such a crystal may hop as small polarons, which are left out.", "Coordinates of k are in the reciprocal axes of the conventional cell.", "The remaining notes are on the crystal's structure and ground state.", "In our tests on oxides, the gap in r²SCAN with a U missed measured ones by 0.5 eV on average, and was about as often too wide as too narrow.", "r²SCAN+U can choose the wrong magnetic order, or give one to a crystal that really has none."], "caution": "Some of these results are doubtful; see the notes after them.", "structure": {"cell": {"a": 5.891, "b": 6.765, "c": 11.349, "alpha": 107.06, "beta": 95.61, "gamma": 102.82}, "sites": [["Na", "2i", 0.0543, 0.7302, 0.6392], ["Na", "2i", 0.4087, 0.2384, 0.5361], ["Na", "2i", 0.4215, 0.8063, 0.1822], ["Co", "1a", 0, 0, 0], ["H", "2i", 0.111, 0.6299, 0.9132], ["H", "2i", 0.1656, 0.2711, 0.8874], ["H", "2i", 0.31, 0.8116, 0.91], ["H", "2i", 0.3308, 0.3304, 0.0198], ["S", "2i", 0.0264, 0.7701, 0.337], ["S", "2i", 0.3945, 0.2991, 0.2404], ["O", "2i", 0.0066, 0.6428, 0.2024], ["O", "2i", 0.045, 0.3726, 0.5885], ["O", "2i", 0.1319, 0.0863, 0.653], ["O", "2i", 0.1556, 0.1475, 0.1831], ["O", "2i", 0.207, 0.7715, 0.9674], ["O", "2i", 0.2556, 0.2131, 0.9418], ["O", "2i", 0.2782, 0.8934, 0.3832], ["O", "2i", 0.391, 0.3953, 0.374], ["O", "2i", 0.426, 0.8257, 0.7774], ["O", "2i", 0.4443, 0.4642, 0.1788]], "relaxed_in": "r²SCAN+U (U = 2.3 eV on Co)", "starting_structure": "a calculated one from the Open Quantum Materials Database"}, "values": {"electron_mass_mₑ": "over 50", "electron_masses_by_direction_mₑ": {"along a": "over 50", "at 13° from b": "over 50", "normal to the ab plane": "over 50"}, "electron_density_of_states_mass_mₑ": 16, "effective_density_of_conduction_states_at_300_K_per_cm3": 1.5e+21, "conduction_bottom_at": "zone-boundary point k = (0.5, 0, 0)", "distance_to_the_next_conduction_band_of_its_spin_eV": 0.98, "distance_to_the_conduction_bottom_of_the_other_spin_eV": 1.47, "hole_mass_mₑ": "over 50", "hole_masses_by_direction_mₑ": {"at 12° from [111]": "over 50", "at 15° from [11−1]": "over 50", "at 5° from [1−10]": "over 50"}, "hole_density_of_states_mass_mₑ": 20, "effective_density_of_valence_states_at_300_K_per_cm3": 2.2e+21, "valence_top_at": "zone-boundary point k = (0.5, −0.5, 0.5)", "distance_to_the_next_valence_band_of_its_spin_eV": 0.03, "distance_to_the_valence_top_of_the_other_spin_eV": 0.05}, "ground_state": {"method": "r²SCAN+U", "program": "dft", "energy_above_hull_meV_per_atom": 0, "magnetic_order": "ferromagnetic", "kind_of_order_is_decided_in_this_method": false}, "notes_on_the_results": {"notes": ["The conduction band comes within 0.02 eV of its bottom at the zone-boundary point k = (0.5, −0.5, 0.5) too.", "Electrons, whose edge lies at the zone-boundary point k = (0.5, 0, 0): 100 mₑ along a, 3700 at 13° from b and over 100000 normal to the ab plane, with a harmonic mean of 290. Their band comes within 0.02 eV of that edge at the zone-boundary point k = (0.5, −0.5, 0.5), where the gap counts as direct. Their density-of-states mass, that of one band with both spins which would hold as many carriers as all their valleys do, is 15.5 mₑ. At the edge's own wavevector, the next band of its spin lies 1.02 eV higher. Among the states within 0.1 eV of the edge, that vertical distance falls to about 0.98 eV. The other spin's edge lies about 1.47 eV higher.", "Holes, whose edge lies at the zone-boundary point k = (0.5, −0.5, 0.5): 95 mₑ at 12° from [111], 270 at 15° from [11−1] and 520 at 5° from [1−10], with a harmonic mean of 190. Their density-of-states mass, that of one band with both spins which would hold as many carriers as all their valleys do, is 19.8 mₑ. At the edge's own wavevector, the next band of its spin lies 0.07 eV lower. Among the states within 0.1 eV of the edge, that vertical distance falls to about 0.03 eV. The other spin's edge lies about 0.05 eV lower.", "The remaining notes are on the crystal's structure and ground state.", "The magnetic order is undecided, since the lowest states are too close to rank with confidence."], "on_the_method": {"known_error": "We have no test on magnets or on bands as narrow as its electrons' and holes', whose masses depend strongly on the functional and the U, and whose real carriers often hop as small polarons."}}, "run_times": {"this_property": ["r²SCAN+U single point with band energies, 4 runs (39 atoms, 120 k-points, spin-polarised): from 84 s (bands at 74 k-points) to 3.0 min (bands at 320 k-points) on 16 vCPUs (Intel Xeon), summing to 9.4 min.", "BoltzTraP2, band interpolation and Boltzmann transport (39 atoms, 17 bands, 177 irreducible k-points): 7 s on 4 vCPUs (AMD EPYC).", "Together these used 2.5 vCPU-hours."]}}